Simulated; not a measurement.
{"film": "amorphous In–Ga–Zn oxide (In:Ga:Zn = 1:3:6)", "defect": "an oxygen vacancy", "method": "Plane-wave PAW DFT in VASP 6.6.1, with the potentials In_d, Ga_d_GW, Zn, O and H, at 450 eV, in a periodic amorphous cell of about 72 metal atoms, made self-consistent at the one k-point (¼, ¼, ¼). Each run begins with a rough one in PBEsol, which in a charged cell gives a BRMIX warning, as it starts from neutral atoms. Every run is a single point at a structure that r²SCAN relaxed in our DFT code, in a cell that a learned potential had quenched. A defect's structure is a minimum from a search about one site. It needn't be the lowest there, nor its charge the stable one. The cell has one defect for about 100 O, and a uniform background cancels any charge. Its O are matched to the perfect film's by the least movement, which also names any vacant site, and a distance from the defect is from the nearest of that site and its H. r²SCAN and LAK are meta-GGAs, and HSE06 is a screened hybrid. A shift is a core electron's binding energy, as XPS sees it, less its element's mean in the perfect cell. An initial-state shift has no hole, and is that of the depth of r²SCAN's 1s level, for the metals too. A shift with the hole comes from the cost in total energy of taking an electron from one atom's O 1s, In 3d, Ga 2p or Zn 2p shell and out of the cell, while the valence electrons relax, without spin, and the atoms and the other core electrons are held. That cost less the 1s level's depth is set against its mean over eight O, or two atoms of that metal, drawn at random from the perfect cell, and the difference is added to the initial-state shift. A defect's cell is aligned with the perfect one on the levels of the half of the atoms that lie furthest from the defect. The atoms described are any hydroxyl's O, the nearest metal to any H on metal and, where electrons are trapped, the nearby metal or pair of metals whose spheres gain most s electrons in r²SCAN. Beside an H, those must also match the metals that hold the electrons in our DFT code. If that leaves no O or no metal, the most changed one is added, which is that within 4 Å whose 1s level the defect moves most, up or down. In, Ga and Zn count as bonded to O within 2.65, 2.35 and 2.5 Å, and to H within 2.45, 2.2 and 2.25, and H to O within 1.3.", "film's_making": "The film is modelled by 8 cubic, periodic and stoichiometric cells of 154 atoms, with no surface and no hydrogen of their own. A learned potential cooled each from a melt, at 10 K/ps from 1,900 to 700 K, at no pressure. r²SCAN relaxed the cells to zero pressure, though a cube keeps a shear stress of about 1 GPa, and aged them: it put a vacancy (neutral, and +2) or a proton at each O, or a hydride beside each metal atom, relaxed, undid that and relaxed again, and kept any form that was over 0.04 eV lower with no O–O or metal–metal bond. A wider search can still find lower ones. A sputtered or ALD film isn't made so, and its structure may differ.", "known_errors": "An initial-state shift can have the wrong sign beside a defect: in our first 450 or so defects, r²SCAN's hole added 0.4 to 1.0 eV at a hydroxyl, and took 0.3 to 1.0 eV from a metal with trapped electrons, 0.2 ± 0.1 from a hydride's metal and 0.1 ± 0.2 from an O beside a vacancy. Beside a charged defect that was alone, with no free carriers, the shifts would be roughly 0.2 eV higher for each positive charge and lower for each negative one, which can be 100% of them, and that isn't added. The few drawn atoms leave the zero of the shifts with a hole unsure by about 0.04 eV, or 8% of a shift of 0.5 eV. In five defects' cells, a cutoff of 600 eV or four k-points moved r²SCAN's shifts by at most 0.01 eV, or 2% of their mean size. Between gases, such shifts were within about 5% of those of PySCF with all electrons, though each metal had only two or three gases. No larger cell was tried, and no second code has repeated a film.", "lab_check": "Against hydroxyls' measured O 1s shifts in eight crystalline hydroxides and oxyhydroxides, r²SCAN's were 14% (0.16 eV) off on average, mostly too small, which passes our bar of 25%. LAK's and HSE06's were 12% off. In amorphous InGaZnO₄, ZnGa₂O₄ and ZnAl₂O₄, seven separations of O 1s from a metal's line, less the same in that metal's own oxide, were 92% (0.23 eV) off in r²SCAN, which misses that bar, though the sources themselves scatter by 0.1 to 0.3 eV. The shifts of metal–metal bonds in GaSe and InSe had the right sign and were 33% too small, but are too few for a test. No shift at a vacancy or a hydride was checked.", "series": "XPS shifts: oxygen vacancies in amorphous In–Ga–Zn oxide (In:Ga:Zn = 1:3:6)", "cell": {"name": "cell 7, site 73", "atoms_with_no_defect": "In7 Ga21 Zn42 O84", "side_Å": 12.59, "film's_density_g/cm³": 5.44}, "charge": "0", "metals_about_the_vacant_site_in_the_perfect_film": "Zn4", "atoms_within_4_Å_of_the_defect_or_described_below,_by_their_numbers_in_this_cell,_xyz_in_Å": "the vacant site: 0.00 0.00 0.00; Zn 38: 0.34 -0.30 1.58; Zn 66: 0.46 -1.64 -0.47; Zn 64: -1.71 0.08 -0.47; O 138: 1.93 1.04 1.52; O 119: 2.33 -1.23 -0.76; Zn 56: 1.91 2.12 -0.12; O 110: -2.38 1.25 1.14; Zn 36: 2.95 -0.59 0.93; O 113: -2.40 -1.71 -1.24; O 125: -0.42 0.82 -3.13; O 117: -0.58 -0.07 3.29; O 95: -2.61 1.56 -1.64; O 135: 1.95 -1.74 2.26; O 70: 2.15 1.74 -2.07; O 107: 0.27 -2.83 -2.06; O 126: 0.55 -3.45 0.43; Ga 18: -2.34 0.29 2.71; Zn 46: 2.91 -0.15 -2.15; O 86: 1.05 3.62 0.64; Ga 14: -1.39 2.35 -2.81", "atoms": [{"line": "O 1s of atom 135", "is": "the most changed O within 4 Å", "neighbours_(and_how_many_O_each_metal_has)": "Ga at 1.87 Å (4 O), Zn at 1.99 Å (4 O), Zn at 2.02 Å (4 O), Zn at 2.26 Å (3 O)", "from_the_defect_Å": 3.45, "in_the_perfect_film": "Ga at 1.88 Å (4 O), Zn at 2.00 Å (4 O), Zn at 2.04 Å (4 O), Zn at 2.10 Å (4 O)", "moved_from_there_Å": 0.06, "initial-state_shift_in_r²SCAN_eV": 0.17, "of_which_the_change_from_the_perfect_film_eV": -0.26, "shift_with_the_hole_eV": {"r²SCAN": -0.02, "LAK": -0.03, "HSE06": -0.01}}, {"line": "Zn 2p of atom 38", "is": "a metal with a share of the trapped electrons", "neighbours": "O at 1.96, 2.07 and 2.26 Å; nearest metal Zn at 2.45 Å", "from_the_defect_Å": 1.64, "in_the_perfect_film": "O at 1.90, 1.98, 2.03 and 2.04 Å; nearest metal Zn at 2.69 Å", "moved_from_there_Å": 0.37, "s_electrons_gained_in_r²SCAN": 0.06, "initial-state_shift_in_r²SCAN_eV": 1.05, "of_which_the_change_from_the_perfect_film_eV": 0.6, "shift_with_the_hole_eV": {"r²SCAN": 0.44, "LAK": 0.44, "HSE06": 0.4}}, {"line": "Zn 2p of atom 66", "is": "a metal with a share of the trapped electrons", "neighbours": "O at 1.94, 2.00 and 2.03 Å; nearest metal Zn at 2.45 Å", "from_the_defect_Å": 1.77, "in_the_perfect_film": "O at 1.92, 1.94, 1.97 and 1.99 Å; nearest metal Zn at 2.88 Å", "moved_from_there_Å": 0.35, "s_electrons_gained_in_r²SCAN": 0.05, "initial-state_shift_in_r²SCAN_eV": 0.49, "of_which_the_change_from_the_perfect_film_eV": 0.72, "shift_with_the_hole_eV": {"r²SCAN": -0.22, "LAK": -0.28, "HSE06": -0.31}}], "other_atoms_within_4_Å": {"columns": "the atom (and its neighbours), its distance from the defect in Å, its initial-state shift in r²SCAN, and the change in that from the perfect film, in eV", "rows": ["Zn 64 (3 O, was 4 O) 1.77 0.98 0.67", "O 138 (GaZn3) 2.67 0.52 0.25", "O 119 (Zn3) 2.74 -0.66 -0.19", "Zn 56 (4 O) 2.86 0.53 0.27", "O 110 (Ga2Zn) 2.92 0.44 -0.01", "Zn 36 (4 O) 3.15 0.10 -0.19", "O 113 (Ga2Zn) 3.20 0.17 -0.10", "O 125 (GaZn2) 3.26 -0.27 -0.02", "O 117 (GaZn3) 3.34 0.62 -0.12", "O 95 (Ga2Zn) 3.45 0.31 -0.11", "O 70 (GaZn3) 3.45 0.36 -0.01", "O 107 (GaZn2) 3.51 0.08 0.03", "O 126 (Ga2Zn) 3.52 -0.33 -0.24", "Ga 18 (4 O) 3.59 0.29 -0.04", "Zn 46 (4 O) 3.63 -0.05 -0.04", "O 86 (InZn2) 3.82 -0.39 -0.02", "Ga 14 (4 O) 3.92 -0.26 0.01"]}, "initial-state_shifts_in_r²SCAN_of_the_cell's_83_O": {"mean_change_from_the_perfect_film_of_the_12_within_4_Å_eV": -0.07, "greatest_eV": {"here": 0.64, "at_the_same_sites_in_the_perfect_film": 0.74}, "number_over_+0.8_eV": {"here": 0, "at_the_same_sites_in_the_perfect_film": 0}}, "mean_seconds_for_one_hole_on_16_vCPUs,_with_the_last_two_starting_from_r²SCAN's_orbitals": {"the start in PBEsol": 299, "r²SCAN": 533, "LAK": 636, "HSE06": 3361}, "run_times": ["r²SCAN ground state, with core levels and field gradients, in VASP, 2 runs (153 to 154 atoms): 504 to 876 s each on 16 vCPUs (AMD EPYC, Intel Xeon).", "single points with a core hole in r²SCAN, then LAK, then HSE06, in VASP, 3 runs (153 atoms): 3,032 to 7,033 s each on 16 vCPUs (AMD EPYC, Intel Xeon).", "LAK ground state, with core levels and field gradients, in VASP (153 atoms): 571 s on 16 vCPUs (Intel Xeon).", "HSE06 ground state, with core levels and field gradients, in VASP (153 atoms): 3,271 s on 16 vCPUs (AMD EPYC)."]}